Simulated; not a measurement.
{"formula": "Ag4ZnGa", "space_group": "Pnma", "property": "electric field gradients and quadrupole couplings", "method": {"name": "r²SCAN", "program": "dft", "known_error": "In our tests on 74 crystals, 83 quadrupole couplings of various elements lay typically 10% from the measured ones, and within 25% four times in five, though small ones can be far off."}, "notes": ["The gradients are for atoms at rest. Vzz is the tensor's principal value of largest size. A coupling is the size of eQVzz/h, for the isotope's tabulated quadrupole moment Q (Stone, IAEA, INDC(NDS)-0833, 2021). A site's number counts its element's sites in the structure's order."], "caution": "Some of these results are doubtful; see the notes after them.", "values": {"sites": {"Ag1": {"Vzz_1e21_V_per_m2": 1.53, "asymmetry": 0.15}, "Ag2": {"Vzz_1e21_V_per_m2": -1.43, "asymmetry": 0.79}, "Ag3": {"Vzz_1e21_V_per_m2": -2.09, "asymmetry": 0.71}, "Ag4": {"Vzz_1e21_V_per_m2": -1.31, "asymmetry": 0.25}, "Zn": {"Vzz_1e21_V_per_m2": 3.05, "asymmetry": 0.5, "isotope": "67Zn", "quadrupole_coupling_size_MHz": 9.01, "highest_NQR_line_MHz": 2.59}, "Ga": {"Vzz_1e21_V_per_m2": 4.88, "asymmetry": 0.44, "Vzz_axis": "along b (towards a neighbouring Ga)", "isotope": "69Ga", "quadrupole_coupling_size_MHz": 20.2, "highest_NQR_line_MHz": 10.4}}}, "structure": {"cell": {"a": 7.651, "b": 2.906, "c": 17.724}, "sites": [["Ag", "4c", 0.057, 0.25, 0.0661], ["Ag", "4c", 0.0643, 0.25, 0.7999], ["Ag", "4c", 0.1046, 0.25, 0.5587], ["Ag", "4c", 0.1057, 0.25, 0.3265], ["Zn", "4c", 0.2482, 0.25, 0.9397], ["Ga", "4c", 0.257, 0.25, 0.1873]], "relaxed_in": "r²SCAN", "starting_structure": "a calculated one from the Alexandria database"}, "ground_state": {"method": "r²SCAN", "program": "dft", "energy_above_hull_meV_per_atom": 0, "magnetic_order": "none"}, "notes_on_the_results": {"notes": ["By Löwdin's projections, Ga's p orbital along the axis of Vzz holds 0.74 electrons, and the two across it 0.97 each on average. These counts move charge from anions to cations, so they compare only between sites with like neighbours, and to about 0.03 electron. In our tests such counts followed large changes of a gradient, but not always those of about 10%.", "At Ag1, Ag2, Ag3, Ag4 and Zn, a coarser mesh of k-points may change the gradient by up to a quarter, or by 0.04 × 10²¹ V/m² where it is small."]}, "run_times": {"this_property": ["r²SCAN single point with electric field gradients, 2 runs (24 atoms): 43 s (240 k-points) and 60 s (462 k-points) on 16 vCPUs (Intel Xeon).", "r²SCAN single point (24 atoms, 240 k-points): 70 s on 16 vCPUs (Intel Xeon).", "Together these used 46 vCPU-minutes."]}}